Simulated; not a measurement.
{"guest": "N", "face": "Ru(10-11)", "about": "N on the face and between the atoms under it. That bears on whether it gathers at the face of a growing film of Ru, or is buried in it. The face was cut from the crystal with a = 2.71, c = 4.28 Å.", "coverage": "1 N atom in the cell, or 1.5 on each nm²", "method": "Plane-wave PAW DFT in VASP 6.6.1, with its usual datasets at 450 eV. rev-vdW-DF2 made the structures, from the proposals of the learned potential PET-MAD. RPBE, BEEF-vdW and r²SCAN+rVV10 are single points on those, with all lengths scaled to each one's own lattice. The face is an ideal one, in a small cell with no other defect, and energies are electronic unless they say otherwise. The slab is Ru60, 10.5 Å thick with its lowest 20 atoms held, in a cell of 0.66 nm² by 24.1 Å. Its k-mesh is 3×3 for structures and 4×4 shifted for energies, which are extrapolated from a Gaussian smearing of 0.2 eV, and have a dipole correction. The slab's runs have no spin, and each state was tested for a magnet from one start in rev-vdW-DF2. Against rev-vdW-DF2's, lengths are +0.9% in RPBE, +0.8% in BEEF-vdW, -0.3% in r²SCAN+rVV10. A depth is measured from the surface that a ball of radius 4 Å traces as it rolls over the film's nuclei. An atom is on the face where that is negative, shallow down to 2.15 Å, and deep from there to 4.3 Å.", "search": "PET-MAD relaxed 183 starts of the atom, on the face and under it, and found 19 minima that leave the other atoms on their sites. DFT relaxed the lowest few of each zone, and also started in up to three shallow holes where PET-MAD has no minimum. A zone's state is the lowest that ended there. Any structure in which whole planes of the film had slid was set aside, even if lower, since these values are for the unfaulted film. PET-MAD then tried 52 bands between near minima, and 48 pushes of the atom. A top is the highest saddle that DFT converged on the lowest route that was found between two states, and was followed down on both sides. A route may begin at any site on the face whose depth is less than −0.8 Å, since moves along the face are taken to be easier. A lower state or route may exist, and a hop this near the face needn't have the bulk's barrier.", "known_errors": ["Our check against measurements, mostly quoted ones, had only lone atoms in pure metals, with no halogen and only two on a lattice site. It added the interstitials' zero-point energies. For the deepest H's energy against the enthalpy of solution in the bulk, in 14 cases (H), rev-vdW-DF2 was off by a mean 0.11 eV (24% of their mean size), and by 21% in the changes between them, which met our mark. The first figure is 42% in RPBE, 52% in BEEF-vdW and 23% in r²SCAN+rVV10. For the face's state against the deepest, beside the enthalpy of segregation, in 15 cases (C, S, Si and H), rev-vdW-DF2 was off by a mean 0.29 eV (23% of their mean size), and by 56% in the changes between them, which missed our mark. The first figure is 25% in RPBE, 25% in BEEF-vdW and 30% in r²SCAN+rVV10. Those on a lattice site were off by 0.70 eV (50%) and 0.75 eV (79%), against measurements that we had marked beforehand as weak.", "For the barriers against measured ones, most of which are of diffusion in the bulk and were set beside the inner hop's, in 15 cases (C, H, N and O), rev-vdW-DF2 was off by a mean 0.24 eV (18% of their mean size), and by 34% in the changes between them, which missed our mark. The first figure is 17% in RPBE, 19% in BEEF-vdW and 19% in r²SCAN+rVV10.", "In random samples, the differences between a case's states and tops moved by a mean 0.01 eV (1% of their mean size) and at most 0.10 eV, in 174 cases, with two more k-points each way in rev-vdW-DF2. Lone atoms' formation energies then moved by a mean 0.01 eV (1% of their mean size) and at most 0.14 eV, in 171 cases. The Bader charges' grid wasn't tested.", "Our DFT code, a second code with its own datasets, differed on the energies between states and tops by a mean 0.02 eV (1% of their mean size) and at most 0.14 eV, in 122 cases, and in r²SCAN+rVV10 by a mean 0.02 eV (1% of their mean size) and at most 0.15 eV, in 122 cases. It didn't repeat the formation energies.", "On lattice sites, a larger slab moved those differences in rev-vdW-DF2 by a mean 0.11 eV (13% of their mean size) and at most 0.53 eV, in 18 cases, and the formation energies by a mean 0.09 eV (5% of their mean size) and at most 0.59 eV, in 20 cases.", "Between the atoms, a larger slab moved those differences in rev-vdW-DF2 by a mean 0.08 eV (4% of their mean size) and at most 0.37 eV, in 9 cases, and the formation energies by a mean 0.05 eV (4% of their mean size) and at most 0.20 eV, in 9 cases.", "With three times the starts, on the same potential, 1 of 119 states and 1 of 15 tops were new or over 0.05 eV lower."], "states": {"on the face": {"formation_energy_eV": {"from": "NH3 less 3/2 H2, in the gas", "rev-vdW-DF2": -0.35, "RPBE": 0.12, "BEEF-vdW": -0.06, "r²SCAN+rVV10": -0.3, "range": "0.47 eV, 227% of their mean size", "signs": "differ"}, "in_rev-vdW-DF2": {"depth_Å": -1.24, "height_over_the_clean_face's_outermost_atoms_Å": 0.68, "nearest_neighbours_Å": {"Ru": [2.02, 2.02, 2.09, 2.09]}, "bader_charge_e": -0.92, "largest_move_of_a_film_atom_Å": 0.07, "strain_energy_of_the_film_without_its_guests_on_the_structures_mesh_eV": 0.13, "wavenumbers_cm-1": "323 366 410", "it_and_its_neighbours_Å": "N 0.00 0.00 0.68; Ru -1.89 -0.28 0.03; Ru 0.34 -1.88 0.03; Ru 1.86 0.28 -0.23; Ru -0.33 1.85 -0.23"}}, "shallow": {"formation_energy_eV": {"from": "NH3 less 3/2 H2, in the gas", "rev-vdW-DF2": 1.75, "RPBE": 2.19, "BEEF-vdW": 1.95, "r²SCAN+rVV10": 1.89, "range": "0.44 eV, 23% of their mean size", "signs": "agree"}, "energy_over_that_on_the_face_eV": {"rev-vdW-DF2": 2.1, "RPBE": 2.07, "BEEF-vdW": 2.01, "r²SCAN+rVV10": 2.19, "range": "0.18 eV, 9% of their mean size", "signs": "agree"}, "in_rev-vdW-DF2": {"depth_Å": 0.55, "height_over_the_clean_face's_outermost_atoms_Å": -0.79, "nearest_neighbours_Å": {"Ru": [1.86, 1.87, 1.93, 1.93]}, "bader_charge_e": -0.92, "largest_move_of_a_film_atom_Å": 0.53, "strain_energy_of_the_film_without_its_guests_on_the_structures_mesh_eV": 1.64, "wavenumbers_cm-1": "528 626 731", "it_and_its_neighbours_Å": "N 0.00 0.00 -0.79; Ru -0.91 -1.26 0.24; Ru 0.98 1.35 0.05; Ru 0.99 -1.08 -2.04; Ru -1.34 0.60 -2.05"}}, "deep": {"formation_energy_eV": {"from": "NH3 less 3/2 H2, in the gas", "rev-vdW-DF2": 2.39, "RPBE": 2.87, "BEEF-vdW": 2.62, "r²SCAN+rVV10": 2.58, "range": "0.48 eV, 18% of their mean size", "signs": "agree"}, "energy_over_that_on_the_face_eV": {"rev-vdW-DF2": 2.73, "RPBE": 2.75, "BEEF-vdW": 2.68, "r²SCAN+rVV10": 2.87, "range": "0.19 eV, 7% of their mean size", "signs": "agree"}, "in_rev-vdW-DF2": {"depth_Å": 2.82, "height_over_the_clean_face's_outermost_atoms_Å": -3.1, "nearest_neighbours_Å": {"Ru": [2.01, 2.01, 2.01, 2.03, 2.03, 2.03]}, "bader_charge_e": -1.04, "largest_move_of_a_film_atom_Å": 0.16, "strain_energy_of_the_film_without_its_guests_on_the_structures_mesh_eV": 0.84, "wavenumbers_cm-1": "424 535 535", "it_and_its_neighbours_Å": "N 0.00 0.00 -3.10; Ru -0.87 1.29 -1.84; Ru 1.50 -0.41 -1.84; Ru 1.03 1.43 -4.08; Ru 0.83 -1.31 -4.40; Ru -1.51 0.37 -4.40; Ru -1.05 -1.46 -2.15"}}}, "barriers": {"rates": "By transition-state theory for one atom, at kT/h over the highest in free energy of the top and the two states, with no tunnelling or count of equivalent paths. Only that atom vibrates, harmonically and as in rev-vdW-DF2, with modes under 50 cm⁻¹ raised to that. At a top it has the two modes across its own motion.", "°C": [200, 300, 400], "from the face to the shallow state": {"route": "PET-MAD's route has 2 saddles, of which DFT tried the highest 2.", "inward": {"barrier_eV": {"rev-vdW-DF2": 2.3, "RPBE": 2.22, "BEEF-vdW": 2.13, "r²SCAN+rVV10": 2.36, "range": "0.23 eV, 10% of their mean size"}, "rev-vdW-DF2_zero_point_change_to_the_top_eV": 0.01, "rev-vdW-DF2_prefactor_at_300_°C_per_s": "4.5e+12", "log10_rate_constant_per_s": {"rev-vdW-DF2": [-11.9, -7.6, -4.6], "RPBE": [-11.1, -6.9, -4.0], "BEEF-vdW": [-10.1, -6.2, -3.4], "r²SCAN+rVV10": [-12.6, -8.2, -5.1], "range": [2.5, 2.0, 1.7]}}, "outward": {"barrier_eV": {"rev-vdW-DF2": 0.2, "RPBE": 0.16, "BEEF-vdW": 0.12, "r²SCAN+rVV10": 0.18, "range": "0.08 eV, 48% of their mean size"}, "rev-vdW-DF2_zero_point_change_to_the_top_eV": -0.04, "rev-vdW-DF2_prefactor_at_300_°C_per_s": "1.0e+13", "log10_rate_constant_per_s": {"rev-vdW-DF2": [11.3, 11.7, 11.9], "RPBE": [11.8, 12.0, 12.2], "BEEF-vdW": [12.1, 12.3, 12.5], "r²SCAN+rVV10": [11.5, 11.8, 12.1], "range": [0.8, 0.6, 0.6]}}, "top_in_rev-vdW-DF2": {"depth_Å": 0.13, "height_over_the_clean_face's_outermost_atoms_Å": -0.29, "nearest_neighbours_Å": {"Ru": [1.81, 1.94, 1.98]}, "bader_charge_e": -0.89, "largest_move_of_a_film_atom_Å": 0.95, "strain_energy_of_the_film_without_its_guests_on_the_structures_mesh_eV": 2.17, "wavenumbers_cm-1": "442 757", "it_and_its_neighbours_Å": "N 0.00 0.00 -0.29; Ru -0.46 -1.33 0.85; Ru 1.37 1.37 -0.29; Ru -0.75 0.76 -1.96"}, "minima_on_its_two_sides_in_rev-vdW-DF2": {"outer": {"is": "on the face", "depth_Å": -1.24, "eV_against_the_top_on_the_structures_mesh": -2.28}, "inner": {"is": "shallow", "depth_Å": 0.4, "eV_against_the_top_on_the_structures_mesh": -0.11}}}, "from the shallow state to the deep state": {"route": "PET-MAD's route has 2 saddles, of which DFT tried the highest 1. DFT tried the tops of 2 routes.", "inward": {"barrier_eV": {"rev-vdW-DF2": 1.83, "RPBE": 1.77, "BEEF-vdW": 1.74, "r²SCAN+rVV10": 1.94, "range": "0.20 eV, 11% of their mean size"}, "rev-vdW-DF2_zero_point_change_to_the_top_eV": -0.02, "rev-vdW-DF2_prefactor_at_300_°C_per_s": "8.0e+12", "log10_rate_constant_per_s": {"rev-vdW-DF2": [-6.4, -3.0, -0.6], "RPBE": [-5.7, -2.4, -0.1], "BEEF-vdW": [-5.5, -2.2, 0.0], "r²SCAN+rVV10": [-7.5, -3.9, -1.4], "range": [2.0, 1.7, 1.4]}}, "outward": {"barrier_eV": {"rev-vdW-DF2": 1.2, "RPBE": 1.09, "BEEF-vdW": 1.08, "r²SCAN+rVV10": 1.25, "range": "0.17 eV, 15% of their mean size"}, "rev-vdW-DF2_zero_point_change_to_the_top_eV": 0.0, "rev-vdW-DF2_prefactor_at_300_°C_per_s": "5.8e+12", "log10_rate_constant_per_s": {"rev-vdW-DF2": [0.0, 2.2, 3.8], "RPBE": [1.1, 3.2, 4.6], "BEEF-vdW": [1.2, 3.3, 4.7], "r²SCAN+rVV10": [-0.6, 1.7, 3.4], "range": [1.8, 1.6, 1.3]}}, "top_in_rev-vdW-DF2": {"depth_Å": 2.21, "height_over_the_clean_face's_outermost_atoms_Å": -2.61, "nearest_neighbours_Å": {"Ru": [1.83, 1.84, 1.84]}, "bader_charge_e": -0.88, "largest_move_of_a_film_atom_Å": 0.3, "strain_energy_of_the_film_without_its_guests_on_the_structures_mesh_eV": 1.55, "wavenumbers_cm-1": "754 788", "it_and_its_neighbours_Å": "N 0.00 0.00 -2.61; Ru 0.51 0.70 -4.22; Ru -1.56 0.52 -1.79; Ru 0.99 -1.32 -1.79"}, "minima_on_its_two_sides_in_rev-vdW-DF2": {"outer": {"is": "shallow", "depth_Å": 1.57, "eV_against_the_top_on_the_structures_mesh": -1.43}, "inner": {"is": "deep", "depth_Å": 2.81, "eV_against_the_top_on_the_structures_mesh": -1.2}}}}, "run_times": ["rev-vdW-DF2 single points on a crystal at several volumes in VASP (2 atoms): 370 s on 16 vCPUs (AMD EPYC).", "RPBE single points on a crystal at several volumes in VASP (2 atoms): 45 s on 16 vCPUs (AMD EPYC).", "BEEF-vdW single points on a crystal at several volumes in VASP (2 atoms): 384 s on 16 vCPUs (AMD EPYC).", "r²SCAN+rVV10 single points on a crystal at several volumes in VASP (2 atoms): 132 s on 16 vCPUs (AMD EPYC).", "a search with the learned potential PET-MAD, 6 runs (60 to 61 atoms): 21 to 1,577 s each on 16 vCPUs (AMD EPYC, Intel Xeon).", "rev-vdW-DF2 relaxation of a slab in VASP, with the learned potential PET-MAD choosing the steps, 15 runs (60 to 61 atoms): 799 to 2,778 s each on 16 vCPUs (AMD EPYC, Intel Xeon).", "rev-vdW-DF2 single point on a slab in VASP, with Bader's charges by critic2, 8 runs (60 to 61 atoms): 1,082 to 1,485 s each on 16 vCPUs (AMD EPYC, Intel Xeon).", "RPBE, BEEF-vdW and r²SCAN+rVV10 single points on a slab in VASP, 6 runs (60 to 61 atoms): 3,810 to 5,904 s each on 16 vCPUs (AMD EPYC, Intel Xeon).", "rev-vdW-DF2 test for spin in VASP (60 atoms): 2,128 s on 16 vCPUs (Intel Xeon).", "rev-vdW-DF2 test for spin, force constants of a guest, and single point without it in VASP, 5 runs (61 atoms): 3,567 to 5,965 s each on 16 vCPUs (AMD EPYC, Intel Xeon).", "rev-vdW-DF2 search for a saddle in VASP, with the learned potential PET-MAD choosing the steps, 4 runs (61 atoms): 1,731 to 3,881 s each on 16 vCPUs (AMD EPYC, Intel Xeon).", "rev-vdW-DF2 relaxations from a saddle's two sides in VASP, with the learned potential PET-MAD choosing the steps, 2 runs (61 atoms): 6,040 to 7,235 s each on 16 vCPUs (AMD EPYC).", "rev-vdW-DF2 relaxation of a molecule, and its single points in four functionals, in VASP, 2 runs (2 to 4 atoms): 132 to 197 s each on 16 vCPUs (AMD EPYC, Intel Xeon)."]}